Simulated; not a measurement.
{"formula": "BaSr(CO3)2", "space_group": "C2/c", "property": "electric field gradients and quadrupole couplings", "method": {"name": "r²SCAN", "program": "dft", "known_error": "In our tests on 74 crystals, 83 quadrupole couplings of various elements lay typically 10% from the measured ones, and within 25% four times in five, though small ones can be far off."}, "notes": ["The gradients are for atoms at rest. Vzz is the tensor's principal value of largest size. A coupling is the size of eQVzz/h, for the isotope's tabulated quadrupole moment Q (Stone, IAEA, INDC(NDS)-0833, 2021). A site's number counts its element's sites in the structure's order.", "The remaining notes are on the crystal's structure and ground state.", "The gap in r²SCAN is typically 20 to 30% too narrow, by our tests."], "caution": "Some of these results are doubtful; see the notes after them.", "structure": {"cell": {"a": 8.672, "b": 10.243, "c": 7.024, "beta": 111.14}, "sites": [["Ba", "4e", 0, 0.1452, 0.25], ["Sr", "4e", 0, 0.5985, 0.25], ["C", "8f", 0.2475, 0.3802, 0.28], ["O", "8f", 0.1074, 0.3809, 0.1302], ["O", "8f", 0.1711, 0.2266, 0.6656], ["O", "8f", 0.1997, 0.0135, 0.6187]], "relaxed_in": "r²SCAN", "starting_structure": "a calculated one from the Alexandria database"}, "values": {"sites": {"Ba": {"Vzz_1e21_V_per_m2": -2.84, "asymmetry": 0.94, "isotope": "137Ba", "quadrupole_coupling_size_MHz": 16.2, "highest_NQR_line_MHz": 9.23}, "Sr": {"Vzz_1e21_V_per_m2": -2.08, "asymmetry": 0.26, "isotope": "87Sr", "quadrupole_coupling_size_MHz": 15.4, "highest_NQR_line_MHz": 2.55}, "C": {"Vzz_1e21_V_per_m2": 3.04, "asymmetry": 0.04}, "O1": {"Vzz_1e21_V_per_m2": 11.9, "asymmetry": 0.89, "Vzz_axis": "towards a neighbouring C", "isotope": "17O", "quadrupole_coupling_size_MHz": 7.36, "highest_NQR_line_MHz": 1.98}, "O2": {"Vzz_1e21_V_per_m2": -11.8, "asymmetry": 0.97, "Vzz_axis": "at 90° to its shortest bond (to C)", "isotope": "17O", "quadrupole_coupling_size_MHz": 7.33, "highest_NQR_line_MHz": 1.95}, "O3": {"Vzz_1e21_V_per_m2": 11.6, "asymmetry": 0.99, "isotope": "17O", "quadrupole_coupling_size_MHz": 7.19, "highest_NQR_line_MHz": 1.91}}}, "ground_state": {"method": "r²SCAN", "program": "dft", "energy_above_hull_meV_per_atom": 15, "magnetic_order": "none"}, "notes_on_the_results": {"notes": ["By Löwdin's projections, O1's p orbital along the axis of Vzz holds 1.42 electrons, and the two across it 1.72 each on average; O2's p orbital along the axis of Vzz holds 1.80 electrons, and the two across it 1.53 each on average; O3's p orbital along the axis of Vzz holds 1.43 electrons, and the two across it 1.72 each on average. These counts move charge from anions to cations, so they compare only between sites with like neighbours, and to about 0.03 electron. In our tests such counts followed large changes of a gradient, but not always those of about 10%.", "Where the asymmetry is near 1, Vzz's sign and axis say little."]}, "run_times": {"this_property": ["r²SCAN single point with electric field gradients (20 atoms, 144 k-points): 16 s on 16 vCPUs (AMD EPYC).", "r²SCAN single point (20 atoms, 144 k-points): 11 s on 16 vCPUs (AMD EPYC).", "Together these used 7.2 vCPU-minutes."]}}